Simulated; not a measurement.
{"formula": "PuTiO5", "space_group": "C2/m", "property": "magnetic ground state among collinear orders", "method": {"name": "r²SCAN+U (U = 1 eV on Pu and 1.4 eV on Ti)", "program": "dft", "known_error": "Our tests don't give its error for the magnetic order of a compound of Np or Pu, and it can choose the wrong order, or give one to a crystal that really has none."}, "notes": ["The moments are spins alone, and a site's is that within a sphere whose radius is about 0.4 of its atom's shortest bond.", "A label such as O3 counts that element's sites, in the structure's order.", "The values with spin–orbit coupling rest on a further run, with no atom moved and the spins started along c. All the others leave it out. A small change in an actinide's spin doesn't show that the coupling matters little.", "The moments on plutonium are the spins alone, without the orbital moment, which opposes the spin and is usually as large or larger. The real moments on plutonium, and their order, may be quite different, or they may vanish."], "caution": "Some of these results are doubtful; see the notes after them.", "values": {"magnetic_order": "antiferromagnetic", "kind_of_order_is_decided_in_this_method": true, "net_moment_μB_per_formula_unit": 0.0, "site_moments_μB": {"Pu": [1.81, -1.81], "O3": [0.04, -0.04], "O2": [0.12, -0.12]}, "with_spin_orbit": {"sizes_of_spin_moments_μB": {"Pu": 1.65}}, "without_it_on_the_same_k_points": {"sizes_of_spin_moments_μB": {"Pu": 1.82}}, "list_of_orders": [{"order": "the ground state's order (spins opposed in none of the Pu–Pu pairs at 3.72 Å and half at 5.31 Å)", "energy_meV_per_magnetic_atom": -0.8}, {"order": "spins opposed in none of the Pu–Pu pairs at 3.72 Å and 1/4 at 5.31 Å", "energy_meV_per_magnetic_atom": -0.4}, {"order": "parallel spins", "energy_meV_per_magnetic_atom": 0}, {"order": "spins opposed in none of the Pu–Pu pairs at 3.72 Å and all at 5.31 Å", "energy_meV_per_magnetic_atom": 0.5}, {"order": "spins opposed in all of the Pu–Pu pairs at 3.72 Å and half at 5.31 Å", "energy_meV_per_magnetic_atom": 14.2}]}, "structure": {"cell": {"a": 9.949, "b": 3.717, "c": 6.291, "beta": 129.17}, "sites": [["Pu", "2a", 0, 0, 0], ["Ti", "2d", 0, 0.5, 0.5], ["O", "2c", 0, 0, 0.5], ["O", "4i", 0.2314, 0, 0.2853], ["O", "4i", 0.4619, 0, 0.1597]], "relaxed_in": "r²SCAN+U (U = 1 eV on Pu and 1.4 eV on Ti)", "starting_structure": "a calculated one from the Alexandria database"}, "ground_state": {"method": "r²SCAN+U", "program": "dft", "energy_above_hull_meV_per_atom": 147}, "notes_on_the_results": {"notes": ["By their coarse meshes of k-points, the list's energies can be several meV off.", "The crystal's relaxation began in space group Immm with 7 atoms in the primitive cell, and didn't keep that symmetry.", "Spins are parallel out to 3.72 Å, and opposed in half of the Pu–Pu pairs at 5.31 Å and in all at 6.29 Å.", "This is the lowest state found from 12 collinear starts. The list's distances and energies, per Pu, are from rougher runs with fewer k-points, on the structure relaxed from parallel spins. With the full k-points, and relaxed only where that promised a gain, this state lies 0.8 meV per Pu below parallel spins. Relaxing this order promised next to no gain, so its structure is the one to which the parallel start relaxed. The list leaves out further states, from +7.6 up.", "The electrons with a U may settle in several states, and this is the lowest that a search found in this cell. The orbitals with a U have less symmetry than the starting structure, and the atoms were free to follow. An order of f orbitals can distort a crystal far more here than it really does. A run that starts from free atoms' orbitals, with high parallel spins, ends instead in another insulating state. That lies 6 meV per atom above the lowest state that a search of the orbitals finds, with both on a starting guess that a learned potential had relaxed and DFT hadn't."]}}